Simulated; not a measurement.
{"formula": "Si3N4", "space_group": "P6_3/m", "property": "a dopant's or impurity's charge states, levels and formation energy", "of": {"defect": "Hf on Si's site"}, "series": ["Guests on Si's site in Si3N4 (P6_3/m)", "Hf on Si's site in different crystals"], "results": {"r²SCAN": {"method": {"name": "r²SCAN supercell at one k-point, searched from several starting structures in PBEsol, corrected for its size, and set against HSE06's band edges, with the energies of the states that are stable or nearly so from a larger supercell of 168 atoms", "program": "VASP 6.6.1 for the supercells and the alignment of the band edges, and our DFT code for the host's permittivities, gap in HSE06 and competing phases, with our own scripts for the search, the relaxations and the size correction", "known_error": "As it's run here, against 33 measured levels of 4d and 5d metals on a site (21 in Si or Ge), this method was 0.18 eV off on average, or 14% of the gap (35% at worst), and mostly too high, where guessing mid-gap is 26% off. Any that it didn't find in the gap (5) count as at its edge. That passed our mark. The tests of the method as it's run here weren't blind: the calculation, and our rules for which values count, were refined after results on those cases had been seen, though nothing was fitted to them. Formation energies were checked only for 8 interstitial 3d metals in Si, and were 0.43 eV (16%) from measured ones on average, and mostly too low.", "formation_energies": "They are VASP's, all raised by 0.13 eV, which is our DFT code's difference from it on single points at a charge of 0, each with its own elements. That is because VASP's PAW files here are lighter."}, "values": {"host_band_gap_in_HSE06_eV": 5.77, "stable_charges": [0, -1, -2, -4], "further_charges_may_be_stable": true, "transition_levels": [{"charges": "0/-1", "above_valence_band_eV": 4.79, "below_conduction_band_eV": 0.98}, {"charges": "-1/-2", "above_valence_band_eV": 5.13, "below_conduction_band_eV": 0.63}, {"charges": "-2/-4", "above_valence_band_eV": 5.59, "below_conduction_band_eV": 0.18}], "formation_energy_with_fermi_level_at_valence_band_top_eV": {"0": 1.86, "-1": 6.65, "-2": 11.78, "-3": 17.99, "-4": 22.97}, "formation_energy_with_fermi_level_in_mid_gap_eV": 1.86, "growth_for_these_energies": {"favours_the_defect": "most", "chemical_potentials_from_elements_at_0_K_eV": {"Hf": -2.99, "Si": -1.6}, "in_equilibrium_with": ["solid Hf₃N₄ from the Materials Project"]}, "unpaired_electrons": {"0": 0, "-1": 1, "-2": 0, "-4": 0}}, "bader_charges": {"method": "Bader's partition of r²SCAN's density in our DFT code, on VASP's structures and spins, in units of e. They are usually much smaller than formal charges.", "by_the_cell's_charge": {"0": {"guest": 2.4, "atom_that_it_replaces": 3.22, "nearest_neighbours": [{"element": "N", "count": 4, "mean_charge": -2.22, "in_the_perfect_crystal": -2.41}]}, "−1": {"guest": 2.13, "atom_that_it_replaces": 3.22, "nearest_neighbours": [{"element": "N", "count": 4, "mean_charge": -2.28, "in_the_perfect_crystal": -2.41}]}, "−2": {"guest": 2.15, "atom_that_it_replaces": 3.22, "nearest_neighbours": [{"element": "N", "count": 4, "mean_charge": -2.27, "in_the_perfect_crystal": -2.41}]}, "−4": {"guest": 2.13, "atom_that_it_replaces": 3.22, "nearest_neighbours": [{"element": "N", "count": 4, "mean_charge": -2.22, "in_the_perfect_crystal": -2.41}]}}}, "second_code": {"method": "Our DFT code repeated the stable states in r²SCAN as single points on VASP's structures and spins, with its own PAW files and its own energies of the elements. It then searched each for a lower electronic state, with the spin free and the atoms held. The structures, the band edges, any change in a larger supercell and any hydrogen-like estimate are taken from the first calculation, so those aren't checked. For a localised carrier only the closed shell at its structure was repeated, since its energy is taken from that.", "levels_above_valence_band": {"(0/−1)": {"VASP_eV": 4.79, "dft_eV": 4.77, "difference_as_percent_of_the_gap": -0.3}, "(−1/−2)": {"VASP_eV": 5.13, "dft_eV": 5.11, "difference_as_percent_of_the_gap": -0.4}, "(−2/−4)": {"VASP_eV": 5.59, "dft_eV": 5.57, "difference_as_percent_of_the_gap": -0.3}}, "formation_energy_from_the_elements_in_mid_gap": {"VASP_eV": 0.34, "dft_eV": 0.47, "difference_as_percent": 39.0}, "search_by_charge": {"0": "It found no state more than 0.05 eV lower.", "−1": "It found no state more than 0.05 eV lower.", "−2": "It found no state more than 0.05 eV lower.", "−4": "It found no state more than 0.05 eV lower."}}, "g0w0": {"method": "Our DFT code ran G₀W₀ from r²SCAN, without spin–orbit coupling, on the host's own cell, with a k-mesh of 5×2×2, and on the defect's closed shells, with the supercell's 84 sites and one k-point. A closed shell's quasiparticle gives the level with the atoms held, and our own code corrects that for the cell's size, taking its charge as a point. VASP's energy of the relaxation that follows is added where an electron leaves, and subtracted where one arrives. A level that takes several electrons at once is the mean of its steps. These levels weren't converged in the cell's size or checked against measurements, and a d or f level can depend strongly on the functional from which G₀W₀ starts.", "host's_gap_eV": 6.63, "levels": {"(0/−1)": {"r²SCAN's_level_as_percent_of_HSE06's_gap": 83, "G₀W₀'s_level_above_its_valence_band_eV": 5.21, "as_percent_of_its_gap": 78, "steps": [{"from_charge": 0, "to_charge": -1, "G₀W₀'s_level_with_the_atoms_held_eV": 6.03, "r²SCAN's_relaxation_energy_eV": 0.81, "change_in_a_larger_supercell_eV": -0.01}]}, "(−1/−2)": {"r²SCAN's_level_as_percent_of_HSE06's_gap": 89, "G₀W₀'s_level_above_its_valence_band_eV": 5.4, "as_percent_of_its_gap": 81, "steps": [{"from_charge": -2, "to_charge": -1, "G₀W₀'s_level_with_the_atoms_held_eV": 3.81, "r²SCAN's_relaxation_energy_eV": 1.55, "change_in_a_larger_supercell_eV": 0.04}]}, "(−2/−4)": {"r²SCAN's_level_as_percent_of_HSE06's_gap": 97, "G₀W₀'s_level_above_its_valence_band_eV": 6.11, "as_percent_of_its_gap": 92, "steps": [{"from_charge": -2, "to_charge": -3, "G₀W₀'s_level_with_the_atoms_held_eV": 7.59, "r²SCAN's_relaxation_energy_eV": 0.75, "change_in_a_larger_supercell_eV": 0.06}, {"from_charge": -4, "to_charge": -3, "G₀W₀'s_level_with_the_atoms_held_eV": 4.06, "r²SCAN's_relaxation_energy_eV": 0.82, "change_in_a_larger_supercell_eV": 0.45}]}}}}, "HSE06": {"method": {"name": "HSE06 supercell at one k-point, with the atoms relaxed from where r²SCAN left them after a search in PBEsol, and corrected for its size, with r²SCAN's changes of energy in a larger supercell of 168 atoms", "program": "Our DFT code, after the semilocal runs in VASP 6.6.1, with our own scripts for the search, the relaxations and the size correction", "known_error": "As it's run here, against 33 measured levels of 4d and 5d metals on a site (21 in Si or Ge), this method was 0.12 eV off on average, or 10% of the gap (32% at worst), and mostly too high, where guessing mid-gap is 26% off. Any that it didn't find in the gap (6) count as at its edge. That passed our mark. The tests of the method as it's run here weren't blind: the calculation, and our rules for which values count, were refined after results on those cases had been seen, though nothing was fitted to them."}, "values": {"host_band_gap_eV": 5.77, "stable_charges": [0, -1, -2, -4], "further_charges_may_be_stable": true, "transition_levels": [{"charges": "0/-1", "above_valence_band_eV": 4.73, "below_conduction_band_eV": 1.04}, {"charges": "-1/-2", "above_valence_band_eV": 5.01, "below_conduction_band_eV": 0.76}, {"charges": "-2/-4", "above_valence_band_eV": 5.53, "below_conduction_band_eV": 0.24}], "capture_of_a_carrier": {"charge_before": -1, "captures": "hole", "zero_phonon_line_eV": 4.73, "relaxation_energy_eV": 1.05, "mean_phonon_energy_meV": 89, "huang_rhys_factor": 11.8, "classical_barrier_to_nonradiative_capture_eV": 3.24, "emission_peak_if_radiative_eV": 3.68, "emission_width_at_300_K_eV": 0.74}}}, "DD-RSH-CAM": {"method": {"name": "DD-RSH-CAM supercell at one k-point, with the atoms relaxed from where r²SCAN left them after a search in PBEsol, and corrected for its size, with r²SCAN's changes of energy in a larger supercell of 168 atoms", "program": "Our DFT code, after the semilocal runs in VASP 6.6.1, with our own scripts for the search, the relaxations and the size correction", "known_error": "As it's run here, against 31 measured levels of 4d and 5d metals on a site (21 in Si or Ge), this method was 0.17 eV off on average, or 13% of the gap (32% at worst), and mostly too high, where guessing mid-gap is 25% off. Any that it didn't find in the gap (6) count as at its edge. That passed our mark. It gave no value for 2 more. The tests of the method as it's run here weren't blind: the calculation, and our rules for which values count, were refined after results on those cases had been seen, though nothing was fitted to them."}, "values": {"host_band_gap_eV": 6.87, "stable_charges": null, "transition_levels": [{"charges": "+1/0", "above_valence_band_eV": null, "below_conduction_band_eV": null}, {"charges": "0/-1", "above_valence_band_eV": 5.41, "below_conduction_band_eV": 1.46}, {"charges": "-1/-2", "above_valence_band_eV": 5.74, "below_conduction_band_eV": 1.13}, {"charges": "-2/-4", "above_valence_band_eV": 6.29, "below_conduction_band_eV": 0.58}], "capture_of_a_carrier": {"charge_before": -1, "captures": "hole", "zero_phonon_line_eV": 5.41, "relaxation_energy_eV": 1.07, "mean_phonon_energy_meV": 91, "huang_rhys_factor": 11.7, "classical_barrier_to_nonradiative_capture_eV": 4.41, "emission_peak_if_radiative_eV": 4.34, "emission_width_at_300_K_eV": 0.76}}}}, "formation_energy_from_the_elements_in_mid_gap": {"about": "The guest comes from its element at 0 K, and any atom that it replaces returns to its own, so no compound limits their chemical potentials. The Fermi level is in the middle of HSE06's gap, and each method has its own lowest charge there. The elements have r²SCAN's structures and magnetic orders in each method, but for weak moments and moves worth under 0.05 eV, and any change that r²SCAN found in a larger supercell is added in each. Unless it's noted otherwise, the r²SCAN and rev-vdW-DF2 values are VASP's, shifted by our DFT code's difference from it on single points in r²SCAN. The HSE06 value comes from the same code and supercells as its levels, with no dispersion forces. The rev-vdW-DF2 value comes from single points in VASP on r²SCAN's structures and spins, at each charge within 0.5 eV of the lowest in r²SCAN. HSE06's and rev-vdW-DF2's formation energies haven't been checked against measurements. HSE06's value rests on elemental Hf, and a hybrid is poorly suited to a metal with partly filled d bands.", "r²SCAN": {"program": "VASP, shifted towards our DFT code", "charge": 0, "energy_eV": 0.47}, "HSE06": {"program": "our DFT code", "charge": 0, "energy_eV": 0.57, "by_charge_with_fermi_level_at_valence_band_top_eV": {"0": 0.57, "−1": 5.3, "−2": 10.31, "−4": 21.37}}, "rev-vdW-DF2": {"program": "VASP, shifted towards our DFT code", "charge": 0, "energy_eV": 0.79}, "agreement": {"on_the_sign": "they agree", "spread_eV": 0.32, "spread_as_percent_of_the_mean_size": 52}}, "explaining_quantities": {"about": "These are for the first supercell, and the charges that came out stable, except those whose energy is only an estimate. Each functional relaxes from the last one's structure, and stops once it's predicted to gain under 8 meV more (16 in r²SCAN, after its first step), so distances may be a few hundredths of an Å off its own minimum, or still the last one's. One k-point can split bonds that should be equal, by as much as 6% for a soft centre in a narrow gap, and so a splitting of that size doesn't show a real distortion. A guest's move off its site may be false too. Orbitals are Kohn–Sham ones at the supercell's one k-point, which misses the band edges, and count from that functional's own valence-band top with no correction for the cell's charge, so they aren't transition levels. The nearest atoms needn't all be bonded.", "host_band_edges_on_r²SCAN's_structure_with_the_mean_potentials_aligned": {"r²SCAN": {"valence_band_top_eV": 0.0, "conduction_band_bottom_eV": 4.98}, "HSE06": {"valence_band_top_eV": -0.69, "conduction_band_bottom_eV": 5.08}}, "host_static_permittivity_in_r²SCAN_principal_values": [7.8, 7.8, 7.8], "r²SCAN": {"moments_and_shares": "within VASP's atomic spheres", "nearest_atoms_of_the_replaced_atom_Å": {"N": [1.73, 1.73, 1.74, 1.74]}, "by_charge": {"+1": {"is_settled": false, "nearest_atoms_Å": {"N": [1.96, 1.96, 1.99, 2.04]}, "guest_off_its_site_Å": 0.15, "largest_move_of_a_host_atom_Å": 0.3, "percent_of_the_trapped_carrier_on_the_guest": 4}, "0": {"nearest_atoms_Å": {"N": [1.98, 1.98, 1.98, 2.0]}, "guest_off_its_site_Å": 0.15, "largest_move_of_a_host_atom_Å": 0.31, "the_cell's_moment_μB": 0, "highest_filled_orbital": {"eV": -0.27, "percent_on_the_guest": 1}, "lowest_empty_orbital": {"eV": 4.33, "percent_on_the_guest": 69}}, "-1": {"nearest_atoms_Å": {"N": [2.0, 2.0, 2.03, 2.09]}, "guest_off_its_site_Å": 0.31, "largest_move_of_a_host_atom_Å": 0.38, "the_cell's_moment_μB": 1, "moment_on_the_guest_μB": 0.35, "highest_filled_orbital": {"eV": 3.16, "percent_on_the_guest": 55}, "lowest_empty_orbital": {"eV": 4.65, "percent_on_the_guest": 56}}, "-2": {"nearest_atoms_Å": {"N": [2.0, 2.0, 2.05, 2.1]}, "guest_off_its_site_Å": 0.32, "largest_move_of_a_host_atom_Å": 0.39, "the_cell's_moment_μB": 0, "highest_filled_orbital": {"eV": 2.72, "percent_on_the_guest": 38}, "lowest_empty_orbital": {"eV": 5.13, "percent_on_the_guest": 48}}, "-4": {"nearest_atoms_Å": {"N": [1.92, 2.09, 2.09, 2.29]}, "guest_off_its_site_Å": 0.59, "largest_move_of_a_host_atom_Å": 2.08, "the_cell's_moment_μB": 0, "highest_filled_orbital": {"eV": 2.04, "percent_on_the_guest": 27}, "lowest_empty_orbital": {"eV": 4.78, "percent_on_the_guest": 50}}}}, "HSE06": {"moments_and_shares": "Hirshfeld's and Voronoi's, in our DFT code", "nearest_atoms_of_the_replaced_atom_Å": {"N": [1.73, 1.73, 1.74, 1.74]}, "by_charge": {"0": {"nearest_atoms_Å": {"N": [1.98, 1.98, 1.98, 1.99]}, "guest_off_its_site_Å": 0.15, "largest_move_of_a_host_atom_Å": 0.31, "the_cell's_moment_μB": 0, "highest_filled_orbital": {"eV": -0.3, "percent_on_the_guest": 0}, "lowest_empty_orbital": {"eV": 5.27, "percent_on_the_guest": 35}}, "-1": {"nearest_atoms_Å": {"N": [2.0, 2.0, 2.02, 2.08]}, "guest_off_its_site_Å": 0.3, "largest_move_of_a_host_atom_Å": 0.37, "the_cell's_moment_μB": 1, "moment_on_the_guest_μB": 0.39, "highest_filled_orbital": {"eV": 3.67, "percent_on_the_guest": 33}, "lowest_empty_orbital": {"eV": 5.63, "percent_on_the_guest": 24}}, "-2": {"nearest_atoms_Å": {"N": [2.0, 2.0, 2.04, 2.1]}, "guest_off_its_site_Å": 0.32, "largest_move_of_a_host_atom_Å": 0.39, "the_cell's_moment_μB": 0, "highest_filled_orbital": {"eV": 2.94, "percent_on_the_guest": 20}, "lowest_empty_orbital": {"eV": 5.95, "percent_on_the_guest": 14}}, "-4": {"nearest_atoms_Å": {"N": [1.92, 2.11, 2.11, 2.3]}, "guest_off_its_site_Å": 0.6, "largest_move_of_a_host_atom_Å": 2.09, "the_cell's_moment_μB": 0, "highest_filled_orbital": {"eV": 2.15, "percent_on_the_guest": 16}, "lowest_empty_orbital": {"eV": 5.54, "percent_on_the_guest": 22}}}}, "DD-RSH-CAM": {"moments_and_shares": "Hirshfeld's and Voronoi's, in our DFT code", "nearest_atoms_of_the_replaced_atom_Å": {"N": [1.73, 1.74, 1.74, 1.74]}, "by_charge": {"+1": {"is_settled": false, "nearest_atoms_Å": {"N": [1.97, 1.97, 1.99, 2.07]}, "guest_off_its_site_Å": 0.14, "largest_move_of_a_host_atom_Å": 0.31, "the_cell's_moment_μB": 1, "moment_on_the_guest_μB": 0.01, "highest_filled_orbital": {"eV": -0.39, "percent_on_the_guest": 0}, "lowest_empty_orbital": {"eV": 2.12, "percent_on_the_guest": 3}}, "0": {"is_settled": false, "nearest_atoms_Å": {"N": [1.98, 1.99, 1.99, 2.0]}, "guest_off_its_site_Å": 0.14, "largest_move_of_a_host_atom_Å": 0.31, "the_cell's_moment_μB": 0, "highest_filled_orbital": {"eV": -0.31, "percent_on_the_guest": 1}, "lowest_empty_orbital": {"eV": 6.37, "percent_on_the_guest": 35}}, "-1": {"is_settled": false, "nearest_atoms_Å": {"N": [2.0, 2.0, 2.03, 2.09]}, "guest_off_its_site_Å": 0.29, "largest_move_of_a_host_atom_Å": 0.37, "the_cell's_moment_μB": 1, "moment_on_the_guest_μB": 0.4, "highest_filled_orbital": {"eV": 3.9, "percent_on_the_guest": 34}, "lowest_empty_orbital": {"eV": 6.77, "percent_on_the_guest": 23}}, "-2": {"is_settled": false, "nearest_atoms_Å": {"N": [2.0, 2.0, 2.04, 2.1]}, "guest_off_its_site_Å": 0.31, "largest_move_of_a_host_atom_Å": 0.39, "the_cell's_moment_μB": 0, "highest_filled_orbital": {"eV": 3.2, "percent_on_the_guest": 20}, "lowest_empty_orbital": {"eV": 7.05, "percent_on_the_guest": 13}}, "-4": {"is_settled": false, "nearest_atoms_Å": {"N": [1.92, 2.11, 2.1, 2.3]}, "guest_off_its_site_Å": 0.58, "largest_move_of_a_host_atom_Å": 2.08, "the_cell's_moment_μB": 0, "highest_filled_orbital": {"eV": 2.4, "percent_on_the_guest": 16}, "lowest_empty_orbital": {"eV": 6.68, "percent_on_the_guest": 21}}}}}, "structure": {"host": {"relaxed_in": "r²SCAN", "relaxed_by": "our DFT code", "cell": {"a": 7.606, "c": 2.906}, "sites": [["Si", "6h", 0.1754, 0.406, 0.25], ["N", "2c", "1/3", "2/3", 0.25], ["N", "6h", 0.3303, 0.2991, 0.25]], "starting_structure": "a measured one from the Crystallography Open Database"}, "defect_in_r²SCAN": {"supercell_vectors_Å": [[3.803, -6.587, 5.812], [-7.606, 0.0, 5.812], [-3.803, -6.587, -5.812]], "the_16_nearest_atoms_from_the_guest_by_charge_Å": {"+1, not settled": [["N", -0.8, -0.6, 1.69], ["N", -0.8, -0.58, -1.69], ["N", 1.83, -0.76, 0.0], ["N", 0.41, 2.0, -0.01], ["N", -2.34, 1.65, 0.0], ["Si", 0.13, -0.03, -2.98], ["Si", 0.12, -0.06, 2.98], ["Si", -1.1, 2.88, 0.0], ["Si", -2.17, -1.58, -1.52], ["Si", -2.17, -1.59, 1.51], ["N", -2.04, -2.46, -0.01], ["Si", 2.61, -1.17, 1.47], ["Si", 2.6, -1.18, -1.48], ["Si", 2.07, 2.53, -0.01], ["N", 0.33, 1.68, 2.8], ["N", 0.36, 1.71, -2.8]], "0": [["N", -0.81, -0.59, 1.71], ["N", 0.39, 1.94, 0.0], ["N", -0.81, -0.57, -1.71], ["N", 1.84, -0.78, 0.0], ["N", -2.35, 1.63, 0.0], ["Si", 0.13, -0.02, -3.0], ["Si", 0.12, -0.05, 3.0], ["Si", -1.04, 2.83, 0.0], ["Si", -2.16, -1.59, -1.53], ["Si", -2.16, -1.59, 1.52], ["Si", 2.0, 2.46, -0.01], ["N", -2.03, -2.46, -0.01], ["Si", 2.6, -1.18, 1.47], ["Si", 2.6, -1.19, -1.48], ["N", 0.33, 1.67, 2.9], ["N", 0.36, 1.69, -2.9]], "-1": [["N", -0.62, -0.58, -1.81], ["N", -0.61, -0.61, 1.8], ["N", 0.54, 1.96, 0.01], ["N", 1.94, -0.79, -0.01], ["N", -2.18, 1.64, 0.0], ["Si", -1.94, -1.54, -1.45], ["Si", -1.94, -1.55, 1.44], ["Si", -0.88, 2.84, 0.01], ["Si", 0.32, -0.02, -3.04], ["Si", 0.31, -0.05, 3.04], ["N", -1.89, -2.55, -0.01], ["Si", 2.14, 2.45, 0.0], ["Si", 2.73, -1.18, 1.45], ["Si", 2.73, -1.18, -1.46], ["N", 0.5, 1.67, 2.94], ["N", 0.53, 1.7, -2.93]], "-2": [["N", -0.56, -0.56, -1.83], ["N", -0.54, -0.62, 1.82], ["N", 0.55, 1.97, 0.01], ["N", 1.95, -0.78, -0.01], ["Si", -1.87, -1.45, -1.26], ["Si", -1.87, -1.46, 1.24], ["N", -2.18, 1.67, 0.0], ["Si", -0.87, 2.85, 0.01], ["Si", 0.36, 0.0, -3.05], ["Si", 0.35, -0.03, 3.05], ["Si", 2.15, 2.46, 0.01], ["Si", 2.74, -1.16, 1.45], ["Si", 2.74, -1.17, -1.46], ["N", -2.03, -2.69, -0.01], ["N", 0.52, 1.69, 2.96], ["N", 0.55, 1.73, -2.94]], "-4": [["N", 0.26, -1.91, 0.03], ["N", -1.19, 0.08, -1.72], ["N", -1.2, 0.09, 1.71], ["N", 0.07, 2.29, 0.02], ["Si", 2.11, -0.48, 1.5], ["Si", 2.1, -0.47, -1.51], ["Si", -0.23, 0.53, 2.99], ["Si", -0.23, 0.57, -3.0], ["Si", -2.48, -0.96, -1.52], ["Si", -2.49, -0.96, 1.5], ["N", -2.52, -1.87, -0.01], ["Si", 1.67, -2.77, 0.01], ["Si", 1.59, 2.95, -0.01], ["N", 1.35, -0.12, -3.08], ["N", 1.37, -0.13, 3.09], ["Si", -1.31, 3.23, -0.01]]}}}, "notes": {"on all the methods": ["Charges from +2 to −4 were calculated, in a supercell of 84 atoms whose images lie 9.6 Å apart. There, at one mean-value k-point, away from Γ, VASP relaxed 77 defect structures with PBEsol, and then, with r²SCAN, the best at each charge that the defect held. A relaxation stops, often at its first step in the second functional, once it is predicted to gain under 4 meV more in the first or 8 meV in the second (16 after its first step), and that gain is counted. One that runs out of steps may have up to 50 meV left. The size correction (after Kumagai and Oba) uses a static permittivity of 7.7 to 7.8 by axis. Of the structures in PBEsol, 32 began from random distortions, at charges of 0, −1, −2 and −4. Where PBEsol left other forms near the best there, the lowest few were relaxed in r²SCAN too. Last, eight in PBEsol began from the best structure of a nearby charge. That stage found no clearly lower state that is counted.", "An electron that might trap itself beside it wasn't sought.", "Only the nearest neighbours are listed, so longer bonds may be left out.", "Every value leaves out spin–orbit coupling, which in r²SCAN hardly changes the host's gap. It is strong in the 5d shell of Hf, so any level or spin that involves that shell is less sure.", "The host was relaxed with its symmetry kept. On a coarser k-mesh that both codes took, VASP's gap with the supercell's PAW files differs from our DFT code's in HSE06 by −0.003 eV (−0.1%), and in DD-RSH-CAM by +0.005 eV (+0.1%).", "DD-RSH-CAM's share of exact exchange comes from the electronic permittivity in r²SCAN, and wasn't made self-consistent. Fitted to the screening in the random-phase approximation on r²SCAN's bands, its inverse range is 1.46 Å⁻¹.", "The search can still miss a lower structure. In 91 settled defects of a random sample, twelve further random starting structures at each charge that they held lowered the least energy at some Fermi level by over 0.1 eV in 11, in r²SCAN's first supercell. The median of those falls was 0.4 eV (17% of the gap), and the largest 1.9 eV. Counting unstable charges too, 27 of 424 states fell by over 0.1 eV. This record's values include no such further random structures.", "To scale any error here, 0.1 eV is 1.7% of this crystal's gap in HSE06. The tests and other runs of ours that the methods' notes cite mostly used earlier builds of the programs."], "on r²SCAN": ["Aligned by the mean electrostatic potential, HSE06's valence-band top lies 0.69 eV below r²SCAN's, and its conduction-band bottom 0.10 eV above r²SCAN's, whose gap is 4.98 eV with the supercell's settings. Unless it is said below, a deep level stays put while those edges move, so its depth changes by that edge's shift.", "With r²SCAN, VASP also relaxed the states that are stable or nearly so in a larger supercell, of 168 atoms whose images lie 13.2 Å apart, and corrected them likewise. That changed their energies by −0.04 eV at +1 with the hole trapped, −0.05 eV at 0, −0.06 eV at −1, −0.02 eV at −2, +0.04 eV at −3 and +0.49 eV at −4. The results include those changes, while the structures and the relaxation that follows a capture are the first cell's. Any other charge takes the change of the nearest one that was repeated without a trapped carrier. Counting from the valence-band top, the first cell alone gave (+1/0) at 0.18 eV; (0/−1) at 4.80 eV; (−1/−2) at 5.10 eV; (−2/−4) at 5.34 eV. Not all of that is settled. A still larger cell might move (−2/−4) by up to as much again, either way.", "The level (−2/−4) takes more than one electron at once (negative U), and there the charge −3 lies 0.61 eV higher.", "At a charge of 0, it has 4 N at 1.99 Å, where Si had 4 N at 1.73 Å. At a charge of −1, with one unpaired electron and 63% of the atoms' spin on one Hf, it has 4 N at 2.00 to 2.09 Å, where Si had 4 N at 1.73 Å, and lies 0.3 Å off the site. At a charge of −2, it has 4 N at 2.00 to 2.10 Å, where Si had 4 N at 1.73 Å, and lies 0.3 Å off the site. At a charge of −4, it has 4 N at 1.92 to 2.29 Å, where Si had 4 N at 1.73 Å, and lies 0.6 Å off the site, and one N atom has moved 2.1 Å off its site. At a charge of +1 the defect has the localised hole. 48% of its orbital is on one N, with 29% in all on two more N nearby. The first N's 2 bonds to Si, of 1.69 Å, lengthen by 0.06 Å, and its bond to Hf, of 1.98 Å, lengthens by 0.05 Å.", "Of that relaxation, 0.23 eV is the correction for the cell's size, mostly for the ions' polarisation beyond it. The motion and its forces are only those within the cell. By the forces that set off that motion, the phonons' mean energy is 86 meV, and so the Huang–Rhys factor is 14. That makes the band 0.77 eV wide at half its height in the cold, and 0.80 eV at 300 K. The two states' parabolas cross 2.5 eV up, which is the classical barrier to capture without light. Any error in HSE06's gap passes into these energies. Stiff modes rule the phonons' mean energy, so the Huang–Rhys factor is a lower bound. This isn't the light of a transition within Hf's own d or f shells, which wasn't calculated. The hole is taken from its band's edge, though by this method it first traps itself in this crystal, by 0.16 eV, which would lower the zero-phonon line by as much. In our tests of an earlier version of this method in GaN, emission peaks were 0.15 to 0.9 eV too low, or 4 to 26% of its gap.", "Where Hf has a partly filled d or f shell, its levels are less sure, since r²SCAN misplaces such a shell. That near the conduction-band bottom, and at so high a charge, (−2/−4) may not lie in the gap at all, given the error of the correction for the cell's size. The search stops at a charge of −4, though the defect may have room for more electrons. So a level may be missing, and the formation energy too high where the Fermi level is high.", "A hole traps itself beside it by 0.17 eV, and in the perfect crystal by 0.16 eV, so the defect hardly binds it, and the energy and levels at a charge of +1 aren't counted.", "These numbers aren't settled, and are only for information. A localised carrier's energy is from an orbital of the distorted cell without it, and moves with its band edge from r²SCAN to HSE06. Counted from the valence-band top, the runs put the level (+1/0) at 0.17 eV.", "N₂ is taken as no richer than at 1000 K and 1 bar, and all else is at 0 K. With the Fermi level less than 0.03 eV below the conduction-band bottom its energy is below zero, so it would form until it had pushed the Fermi level back.", "The size correction reaches 3.2 eV in the first supercell, so the energy at a charge of −3 and −4 is less sure. By this method, the last electron at a charge of −4 is bound hardly more deeply, if at all, than one that traps itself in the perfect crystal, which gains perhaps 0.28 eV with its self-interaction avoided. So it may belong or pass to the host, and that charge may not be stable. HSE06 often makes so wide a gap too narrow, by a few tenths of an eV or, in the widest, by over 2 eV, so levels may lie further from one edge or both than is given, and one just inside the true gap may be missed. The edges' error also passes into the formation energies of charged states, and of those with a shallow or localised carrier.", "The chemical potentials rest on energies at 0 K in r²SCAN, by our DFT code, of the elements, the host and any competing phases, each relaxed within its symmetry and searched for lower magnetic states in small cells. Those phases were picked from lists of known and predicted crystals by earlier calculations and learned potentials' estimates, so one may have been missed. Unmeasured cells that seem to be only the host with a little of the guest weren't counted.", "The formation energy depends only on the difference between the two chemical potentials, and other pairs may give the same."], "on HSE06": ["Our DFT code then relaxed the perfect cell and eight of the defect's structures in HSE06, on the same lattice. The perfect cell's atoms hardly moved. The valence-band top and the gap of 5.77 eV are HSE06's by our DFT code for the crystal's own cell, whose atoms were relaxed likewise, but on a k-mesh and with its symmetry kept. That hardly changed the gap.", "The study in r²SCAN has these doubts. A hole traps itself beside it by 0.17 eV, and in the perfect crystal by 0.16 eV, so the defect hardly binds it, and the energy and levels at a charge of +1 aren't counted. The hybrid started only from its structures, so a level beside a charge of +1 isn't settled here either.", "At each structure's end our DFT code searched for a lower electronic state, with the net spin free. The atoms were held in that search, so it can miss a state that is lower only once they have moved. For the states that count it found none more than 0.03 eV lower.", "With r²SCAN, VASP also relaxed the states that are stable or nearly so in a larger supercell, of 168 atoms whose images lie 13.2 Å apart, and corrected them likewise. That changed their energies by −0.04 eV at +1, −0.05 eV at 0, −0.06 eV at −1, −0.02 eV at −2, +0.04 eV at −3 and +0.49 eV at −4. HSE06 wasn't run in that cell, and its energies at those charges are given the same changes. A still larger cell might move a level by up to as much again, either way. Any other charge takes the change of the nearest one that was repeated without a trapped carrier. Where its own hole is spread and not trapped, that state takes the change of the one without it.", "As the Fermi level rises through the gap, the defect's charge goes from 0 to −1, then −2, then −4. (0/−1) lies 4.73 eV above the valence-band top and 1.04 eV below the conduction-band bottom. (−1/−2) lies 5.01 eV above the valence-band top and 0.76 eV below the conduction-band bottom. (−2/−4) lies 5.53 eV above the valence-band top and 0.24 eV below the conduction-band bottom. It takes more than one electron at once (negative U), and there the charge −3 lies 0.68 eV higher. No positive state was found to be stable in the gap (though the crossing (+1/0) lies only 0.16 eV inside the valence band).", "That study's energy at a charge of +1 isn't plain r²SCAN's, whose self-interaction tends to spread a carrier. The trapped hole's energy is taken from its orbital, as calculated in the same structure without that carrier. Not all of that study's levels are settled.", "At a charge of 0, it has 4 N at 1.98 Å, where Si had 4 N at 1.73 Å. At a charge of −1, with one unpaired electron and 39% of the atoms' spin on one Hf, it has 4 N at 2.00 to 2.08 Å, where Si had 4 N at 1.73 Å, and lies 0.3 Å off the site. At a charge of −2, it has 4 N at 2.00 to 2.10 Å, where Si had 4 N at 1.73 Å, and lies 0.3 Å off the site. At a charge of −4, it has 4 N at 1.92 to 2.30 Å, where Si had 4 N at 1.73 Å, and lies 0.6 Å off the site, and one N atom has moved 2.1 Å off its site.", "The defect's own relaxation in HSE06 gained 0.01 eV at +2, 0.01 eV at +1, 0.00 eV at 0, 0.01 eV at −1, 0.01 eV at −2, 0.02 eV at −3 and 0.02 eV at −4.", "At a charge of −1 the defect can capture a hole from the valence-band top, which frees 4.73 eV. The atoms then move, by 2.3 amu^½ Å in mass-weighted distance, and give 1.05 eV to phonons, so the emission peaks at 3.68 eV. Of that relaxation, 0.23 eV is the correction for the cell's size, mostly for the ions' polarisation beyond it. The motion and its forces are only those within the cell. By the forces that set off that motion, the phonons' mean energy is 89 meV, and so the Huang–Rhys factor is 12. That makes the band 0.72 eV wide at half its height in the cold, and 0.74 eV at 300 K. The two states' parabolas cross 3.2 eV up, which is the classical barrier to capture without light. Any error in HSE06's gap passes into these energies. Stiff modes rule the phonons' mean energy, so the Huang–Rhys factor is a lower bound. This isn't the light of a transition within Hf's own d or f shells, which wasn't calculated. This hybrid's light, as it's calculated here, wasn't checked against measurement.", "Where Hf has a partly filled d or f shell, its levels are less sure, since its starting structures and spins come from semilocal functionals, and a hybrid too can misplace such a shell. That near the conduction-band bottom, and at so high a charge, (−2/−4) may not lie in the gap at all, given the error of the correction for the cell's size. The search stops at a charge of −4, though the defect may have room for more electrons. So a level may be missing where the Fermi level is high.", "In the study in r²SCAN, the last electron at a charge of −4 is bound hardly more deeply, if at all, than one that traps itself in the perfect crystal, which gains perhaps 0.28 eV with its self-interaction avoided. So it may belong or pass to the host, and that charge may not be stable. HSE06 often makes so wide a gap too narrow, by a few tenths of an eV or, in the widest, by over 2 eV, so levels may lie further from one edge or both than is given, and one just inside the true gap may be missed."], "on DD-RSH-CAM": ["Our DFT code then relaxed the perfect cell and eight of the defect's structures in DD-RSH-CAM, on the same lattice. The perfect cell's atoms moved by up to 0.01 Å, which gained 0.00 eV, and the defect's structures were given the same moves beforehand. The valence-band top and the gap of 6.87 eV are DD-RSH-CAM's by our DFT code for the crystal's own cell, whose atoms were relaxed likewise, but on a k-mesh and with its symmetry kept. That hardly changed the gap. DD-RSH-CAM's share of exact exchange falls from 100% at short range to 25% at long range, which is the inverse of the crystal's electronic permittivity, and is half way between at 0.3 Å.", "The study in r²SCAN has these doubts. A hole traps itself beside it by 0.17 eV, and in the perfect crystal by 0.16 eV, so the defect hardly binds it, and the energy and levels at a charge of +1 aren't counted. The hybrid started only from its structures, so a level beside a charge of +1 isn't settled here either.", "At each structure's end our DFT code searched for a lower electronic state, with the net spin free. The atoms were held in that search, so it can miss a state that is lower only once they have moved. For the states that count it found none more than 0.03 eV lower.", "With r²SCAN, VASP also relaxed the states that are stable or nearly so in a larger supercell, of 168 atoms whose images lie 13.2 Å apart, and corrected them likewise. That changed their energies by −0.04 eV at +1, −0.05 eV at 0, −0.06 eV at −1, −0.02 eV at −2, +0.04 eV at −3 and +0.49 eV at −4. DD-RSH-CAM wasn't run in that cell, and its energies at those charges are given the same changes. A still larger cell might move a level by up to as much again, either way. Any other charge takes the change of the nearest one that was repeated without a trapped carrier. Where its own hole is spread and not trapped, that state takes the change of the one without it.", "As the Fermi level rises through the gap, the defect's charge seems to go from +1 to 0, then −1, then −2, then −4. (+1/0) isn't settled, and came out 0.48 eV above the valence-band top and 6.39 eV below the conduction-band bottom. (0/−1) lies 5.41 eV above the valence-band top and 1.46 eV below the conduction-band bottom. (−1/−2) lies 5.74 eV above the valence-band top and 1.13 eV below the conduction-band bottom. (−2/−4) lies 6.29 eV above the valence-band top and 0.58 eV below the conduction-band bottom. It takes more than one electron at once (negative U), and there the charge −3 lies 0.78 eV higher.", "That puts (+1/0) 5.59 eV, (0/−1) 0.98 eV, (−1/−2) 0.63 eV and (−2/−4) 0.17 eV below HSE06's conduction-band bottom. That study's energy at a charge of +1 isn't plain r²SCAN's, whose self-interaction tends to spread a carrier. The trapped hole's energy is taken from its orbital, as calculated in the same structure without that carrier. Not all of that study's levels are settled.", "At a charge of 0, it has 4 N at 1.99 Å, where Si had 4 N at 1.73 Å. At a charge of +1, with one unpaired electron and 61% of the atoms' spin on one N, it has 4 N at 1.97 to 2.07 Å, where Si had 4 N at 1.73 Å. At a charge of −1, with one unpaired electron and 40% of the atoms' spin on one Hf, it has 4 N at 2.00 to 2.09 Å, where Si had 4 N at 1.73 Å, and lies 0.3 Å off the site. At a charge of −2, it has 4 N at 2.00 to 2.10 Å, where Si had 4 N at 1.73 Å, and lies 0.3 Å off the site. At a charge of −4, it has 4 N at 1.92 to 2.30 Å, where Si had 4 N at 1.73 Å, and lies 0.6 Å off the site, and one N atom has moved 2.1 Å off its site.", "The defect's own relaxation in DD-RSH-CAM gained 0.03 eV at +2, 0.04 eV at +1, 0.00 eV at 0, 0.02 eV at −1, 0.01 eV at −2, 0.06 eV at −3 and 0.05 eV at −4.", "At a charge of −1 the defect can capture a hole from the valence-band top, which frees 5.41 eV. The atoms then move, by 2.3 amu^½ Å in mass-weighted distance, and give 1.07 eV to phonons, so the emission peaks at 4.34 eV. Of that relaxation, 0.23 eV is the correction for the cell's size, mostly for the ions' polarisation beyond it. The motion and its forces are only those within the cell. By the forces that set off that motion, the phonons' mean energy is 91 meV, and so the Huang–Rhys factor is 12. That makes the band 0.73 eV wide at half its height in the cold, and 0.76 eV at 300 K. The two states' parabolas cross 4.4 eV up, which is the classical barrier to capture without light. Any error in DD-RSH-CAM's gap passes into these energies. Stiff modes rule the phonons' mean energy, so the Huang–Rhys factor is a lower bound. This isn't the light of a transition within Hf's own d or f shells, which wasn't calculated. This hybrid's light, as it's calculated here, wasn't checked against measurement.", "Where Hf has a partly filled d or f shell, its levels are less sure, since its starting structures and spins come from semilocal functionals, and a hybrid too can misplace such a shell. The search stops at a charge of −4, though the defect may have room for more electrons. So a level may be missing where the Fermi level is high.", "In the study in r²SCAN, the last electron at a charge of −4 is bound hardly more deeply, if at all, than one that traps itself in the perfect crystal, which gains perhaps 0.28 eV with its self-interaction avoided. So it may belong or pass to the host, and that charge may not be stable.", "The search can miss holes that are trapped on separate anions, and the hybrid was given a further start for them only where its notes say so, on one choice of atoms. So a state with several holes may lie lower than any here, by some tenths of an eV or more, which would move or add levels on the valence band's side."]}, "run_times": ["HSE06 single point, with a search for lower states, in our DFT code (84 atoms): 217 s on 8 vCPUs (AMD EPYC).", "HSE06 relaxation, with a search for lower states, in our DFT code (84 atoms): 79 s on 8 vCPUs (AMD EPYC).", "HSE06 band edges of the host in our DFT code (14 atoms): 9 s on 16 vCPUs (AMD EPYC).", "HSE06 relaxation of the host's own cell in our DFT code (14 atoms): 15 s on 8 vCPUs (AMD EPYC).", "HSE06 band edges of the host in our DFT code (14 atoms): 36 s on 8 vCPUs (Intel Xeon).", "HSE06 relaxation, with a search for lower states, in our DFT code, 8 runs (84 atoms): 13 to 35 s each on one H200.", "DD-RSH-CAM single point, with a search for lower states, in our DFT code (84 atoms): 264 s on 8 vCPUs (AMD EPYC).", "DD-RSH-CAM relaxation, with a search for lower states, in our DFT code (84 atoms): 142 s on 8 vCPUs (AMD EPYC).", "DD-RSH-CAM band edges of the host in our DFT code (14 atoms): 12 s on 16 vCPUs (AMD EPYC).", "DD-RSH-CAM relaxation of the host's own cell in our DFT code (14 atoms): 55 s on 8 vCPUs (Intel Xeon).", "DD-RSH-CAM band edges of the host in our DFT code (14 atoms): 49 s on 8 vCPUs (Intel Xeon).", "DD-RSH-CAM relaxation, with a search for lower states, in our DFT code, 8 runs (84 atoms): 24 to 49 s each on one H200.", "HSE06 single point, with a search for lower states, in our DFT code (84 atoms): 14 s on one H200.", "DD-RSH-CAM single point, with a search for lower states, in our DFT code (84 atoms): 15 s on one H200.", "HSE06 single point of a reference in our DFT code, 2 runs (2 atoms): 13 to 78 s each on 8 vCPUs (AMD EPYC).", "r²SCAN single point, with a search for lower states, in our DFT code, 6 runs (84 atoms): 31 to 71 s each on 8 vCPUs (AMD EPYC, Intel Xeon).", "r²SCAN single point of a reference in our DFT code, 2 runs (2 atoms): 3 to 11 s each on 8 vCPUs (AMD EPYC).", "G₀W₀ of the host in our DFT code (14 atoms): 8 s on 16 vCPUs (AMD EPYC).", "G₀W₀ of a doped supercell in our DFT code, 3 runs (84 atoms): 47 to 55 s each on 16 vCPUs (AMD EPYC)."]}